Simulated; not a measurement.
{"formula": "C14H17N3O4", "space_group": "P-1", "property": "refractive index and optical absorption", "method": {"name": "r²SCAN+rVV10 by independent particles, moved to HSE06's gap, without excitons, local fields, phonons or spin–orbit coupling", "program": "dft", "known_error": "In our tests on three crystals of molecules or rare-gas atoms the refractive index was 6 to 9% too high, partly because their relaxed cells are denser than the measured ones."}, "notes": ["Local fields, which are strong in a molecule or a molecular ion, would lower the index most along its bonds, and can halve the birefringence, though they hardly changed a carbonate's.", "The onsets rest on HSE06's gap, which is too narrow in such crystals, and leave out excitons, which lower a real edge and so take back much of that error, or reverse it. In our two tests, that gap lay 0.3 and 0.4 eV above the measured edge of absorption.", "Coordinates of k are in the reciprocal axes of the conventional cell.", "The remaining notes are on the crystal's structure and ground state.", "In a crystal of molecules, the gap in r²SCAN+rVV10 was typically 35 to 45% narrower than by G₀W₀ in our tests."], "values": {"refractive_index_at_long_wavelengths": 1.84, "electronic_permittivity": 3.46, "refractive_index_at_589_nm": 1.95, "refractive_index_at_589_nm_by_polarisation": {"at 27° from a": 1.54, "at 34° from b": 1.93, "at 53° from c": 2.37}, "birefringence_at_long_wavelengths": 0.61, "birefringence_at_589_nm": 0.828, "abbe_number": 8.0, "onset_of_direct_absorption_at_1_per_μm_eV": 3.13, "onset_above_band_gap_eV": 0.04, "onset_of_direct_absorption_at_10_per_μm_eV": 3.13, "direct_absorption_at_589_nm_per_μm": 0, "efficiency_of_an_ideal_solar_cell_0.5_μm_thick_by_direct_absorption_percent": 2.7}, "structure": {"cell": {"a": 7.137, "b": 9.502, "c": 10.129, "alpha": 91.92, "beta": 98.77, "gamma": 107.67}, "sites": [["C", "2i", 0.0578, 0.1831, 0.2236], ["C", "2i", 0.0658, 0.3005, 0.1434], ["C", "2i", 0.0771, 0.9718, 0.8146], ["C", "2i", 0.1731, 0.466, 0.6983], ["C", "2i", 0.1811, 0.2129, 0.3486], ["C", "2i", 0.1931, 0.4403, 0.1921], ["C", "2i", 0.2073, 0.5972, 0.6357], ["C", "2i", 0.2548, 0.4646, 0.8321], ["C", "2i", 0.2741, 0.8716, 0.5234], ["C", "2i", 0.3061, 0.3563, 0.3875], ["C", "2i", 0.3266, 0.7299, 0.7076], ["C", "2i", 0.3774, 0.596, 0.9019], ["C", "2i", 0.4184, 0.7295, 0.8415], ["C", "2i", 0.4426, 0.1341, 0.0914], ["H", "2i", 0.0238, 0.7119, 0.9553], ["H", "2i", 0.081, 0.3626, 0.642], ["H", "2i", 0.1219, 0.8351, 0.2081], ["H", "2i", 0.1115, 0.8339, 0.5133], ["H", "2i", 0.1441, 0.596, 0.5315], ["H", "2i", 0.1785, 0.1254, 0.4145], ["H", "2i", 0.1974, 0.5343, 0.1333], ["H", "2i", 0.2002, 0.9089, 0.995], ["H", "2i", 0.2253, 0.3612, 0.8794], ["H", "2i", 0.3244, 0.7991, 0.2096], ["H", "2i", 0.3235, 0.8077, 0.4522], ["H", "2i", 0.3257, 0.9884, 0.5068], ["H", "2i", 0.4044, 0.3807, 0.4838], ["H", "2i", 0.3478, 0.2013, 0.7278], ["H", "2i", 0.4276, 0.0343, 0.144], ["H", "2i", 0.4463, 0.599, 1.0053], ["H", "2i", 0.4834, 0.6632, 0.3124], ["O", "2i", 0.0726, 0.0736, 0.7417], ["O", "2i", 0.2021, 0.8032, 0.1514], ["O", "2i", 0.3647, 0.8636, 0.6574], ["O", "2i", 0.471, 0.2286, 0.6912], ["N", "2i", 0.2037, 0.9924, 0.9323], ["N", "2i", 0.3129, 0.4693, 0.3114], ["N", "2i", 0.3328, 0.1301, 0.9767]], "relaxed_in": "r²SCAN+rVV10", "starting_structure": "a measured one from the Crystallography Open Database"}, "ground_state": {"method": "r²SCAN+rVV10", "program": "dft", "energy_above_hull_meV_per_atom": 213, "magnetic_order": "none"}, "notes_on_the_results": {"notes": ["Every transition is moved up by 0.75 eV, which makes the least direct gap 3.13 eV, as in HSE06. The band gap in HSE06 is 3.09 eV, and without phonons nothing is absorbed between the two.", "The transition across r²SCAN+rVV10's least direct gap, at a point near k = (0.07, −0.3, 0.26), is weak: its Kane energy 2|p|²/m is 0.77 eV, as a mean over polarisations. The first transition at that point whose mean Kane energy is 1 eV or more lies 0.22 eV higher. But absorption is strong just above that gap, so the transition across the least direct gap doesn't describe the edge.", "Some polarisation reaches 1 per μm at 3.13 eV, and at 3.84 eV all of them do, a spread of 0.71 eV. The first polarisation lies at 48° from c and the last at 28° from c, 73° apart. In between, the strongest absorption falls back to 0.00 per μm, at 3.60 eV.", "Up to 10 eV, the mean ε₂, smoothed by 0.1 eV, has 7 peaks, of which the lowest in energy and the most prominent are 4.7 at 3.3 eV, 1.8 at 3.9 eV, 4.9 at 5.5 eV and 3.4 at 6.1 eV.", "The mean indices, the absorption, its onsets and the efficiency are from n and k averaged over the three principal polarisations, whose permittivities are the eigenvalues of the complex tensor. The electronic permittivity is the mean of those eigenvalues in the static limit, and so needn't be the mean index squared.", "Sunlight (AM1.5G) offers 1.4 mA/cm² above the band gap of 3.09 eV, of which a film 500 nm thick on a mirror, with no reflection at its front, absorbs 1.0. With only the radiative loss of a perfect absorber with that gap, a film's efficiency would be 2.7%.", "At photon energies where a polarisation has a negative ε₁ and an ε₂ under 0.05, it reflects light and hardly absorbs it, so its k counts as zero in the absorption, the onsets and the efficiency. That holds for a uniform film, and for these smeared lines, which have no far tails. Lines with tails could absorb much of that light, and so could a film of very fine grains, unless all three ε₁ are negative. Counting that k would raise the efficiency from 2.7 to 3.0%.", "The remaining notes are on the crystal's structure and ground state.", "Its volume ends 9% smaller than in the measured structure from which it began. The calculation leaves out thermal and zero-point expansion."]}, "run_times": {"this_property": ["HSE06 single point with band energies (76 atoms, 18 k-points, bands at 8 k-points): 98 s on 32 vCPUs (Intel Xeon).", "r²SCAN+rVV10 single point with independent-particle optics (76 atoms, 32 k-points, 279 bands, k·p interpolation between the k-points): 2.2 min on 16 vCPUs (Intel Xeon).", "r²SCAN+rVV10 single point with independent-particle optics (76 atoms, 32 k-points, 1 k-point for the optics, 95 empty bands): 56 s on 16 vCPUs (Intel Xeon).", "Together these used 1.7 vCPU-hours."]}}